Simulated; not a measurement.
{"material": "amorphous SiO₂/largely crystalline HfO₂ with an oxide layer of 50% Na and 50% Tc, at 10.9×10¹⁴ cations/cm²", "family": "thinner and thicker dipole layers between amorphous silica and largely crystalline hafnia", "design": {"dopant": "Na", "codopant": "Tc", "share": 50, "cations": 12}, "added_cations_1e14_per_cm2": {"Na": 5.44, "Tc": 5.44}, "method": "Learned potentials made this structure. NEP89 quenched the two films, and PET-MAD relaxed them, and then, with every mass set to 25 u, melted the middle of the stack at 5000 K, held it at 3200 K for 4.5 ps, cooled it to 1400 K in 9 ps and then to 100 K, and relaxed it. r²SCAN at 500 eV (PAW, Γ point, dipole correction) then relaxed it for up to 12 steps, towards 0.12 eV/Å. Atoms tagged 0 stayed where the potentials put them, and those tagged 2 moved as one body. The undoped stacks' and crystalline oxides' values were calculated beforehand in the DFT code, with the same PAW files. A threshold shift is the vacuum step of a blank, which is the same stack with a layer of HfO₂, less this stack's. In trials with Tc alone, at eight cations a cell, no chain of bonds joined the silica to the hafnia in 8 of 11 cells. The shift of such a cell is that of two separate faces with the oxide between them, and not of a bonded gate stack. The blank's layer has as many cations as this one. What HSE06 adds to the blank is taken from a blank with eight. No cell was tested for whether bonds still join the silica to the hafnia.", "check_against_measurements": "At this dose the method failed its check. With La, Al and Y, mean shifts from the blank were 0.37 V off, where predicting no shift gives 0.29, though the three came out in the measured order. From the stack with no layer, which wasn't the check's zero, they were 0.20 V off. The measured values were interpolated or scaled from other doses, and the other elements and quantities are unchecked at this one. No measured shift was compared for Na. No measured shift was compared for Tc.", "limits": "There is no silicon channel, gate metal or fixed charge, and the layer was put at the interface by hand. The potentials have no explicit long-range electrostatics. PET-MAD's energies favour large dipoles more than r²SCAN's do, so it probably exaggerates differences between layers. The slab's free faces can set its gap. The melt's height is fixed by an assumed volume for each oxide, which the added thickness mostly repeats.", "note": "This is one small glass. Its step scatters from glass to glass by 0.6 to 1.2 V, depending on the layer, so only the mean of many is a prediction. A state's shares are as the DFT code divides it among the atoms, and another division would give other shares.", "zero_of_the_shifts": "The blank only adds HfO₂ to HfO₂, which should shift nothing, yet its vacuum step lies 0.41 ± 0.05 V from that of the stack with no layer, for an unknown cause. So the zero of these shifts is unsure by about that much, and those from the blank were mostly more negative than the measured ones.", "r2SCAN": {"vacuum_step_hafnia_less_silica_eV": 0.944, "slab_gap_eV": 0.389, "highest_filled_state_shares": {"Si": 0.0, "O": 0.95, "Hf": 0.05, "Na": 0.0, "Tc": 0.0}, "lowest_empty_state_shares": {"Si": 0.01, "O": 0.48, "Hf": 0.0, "Na": 0.01, "Tc": 0.51}, "threshold_shift_V": -2.88, "largest_force_left_eV_per_angstrom": 0.582, "dopants": {"Na": {"effective_coordination_number": 4.8, "oxygen_bond_angstrom": 2.41, "share_of_its_oxygens_on_Si": 0.27, "share_of_its_oxygens_on_Hf": 0.27}, "Tc": {"effective_coordination_number": 3.93, "oxygen_bond_angstrom": 1.719, "share_of_its_oxygens_on_Si": 0.12, "share_of_its_oxygens_on_Hf": 0.2}}, "Si_O_Si_bridges": 46, "oxygens_on_one_Si": 4, "O_O_bonds": 0}, "structure_from_the_learned_potentials": {"cell_angstrom": [10.5, 10.5, 32.0], "elements": "Si O Si Si Si O O Si O O Si O O O O O Si O Si O O O O Si O Si Si O O O O Si O O O Si Si Si O O O Si Si Si Si O Si O O O O O O Si O O Si O O O O O O O O O Si O O Si O O Hf Hf O O O O Hf O Hf O O O O O O O Hf O O O O Hf Hf O O O Hf Hf O O Hf Hf O O O Hf O O O O O O O Hf Hf O Hf O O O O O O O O Hf O Hf O Hf Hf O O Hf O Hf O Hf O Hf Hf O O O O O Na Na O O Tc Tc Na Tc Tc Na O O O O O O Na O O O O Na O Tc O O O O Tc O O O", "tags": "000101000001100001110101011000110100001110110110101011000011010011101011212221211122111211212222122122212211221122212211112211121211211221221111111111111111111111111111111111111111", "positions_angstrom": [[4.517, 4.554, 6.2], [3.075, 4.313, 6.894], [4.161, 9.939, 6.218], [7.185, 1.181, 11.922], [8.043, 7.101, 6.283], [4.181, 0.547, 10.299], [4.951, 3.144, 5.544], [3.866, 0.668, 8.698], [1.1, 3.578, 8.56], [8.564, 9.489, 8.649], [5.426, 1.963, 6.561], [9.638, 9.866, 11.005], [7.244, 0.142, 10.66], [9.339, 2.092, 8.289], [1.422, 2.11, 6.453], [8.844, 5.83, 5.687], [1.598, 0.598, 7.034], [10.438, 3.715, 18.499], [1.902, 2.273, 12.416], [7.787, 7.942, 10.571], [9.036, 8.365, 6.345], [2.323, 3.823, 11.938], [6.899, 2.22, 7.126], [2.055, 5.436, 12.419], [2.257, 0.732, 8.512], [6.816, 6.672, 10.948], [8.306, 9.481, 10.231], [7.51, 6.721, 7.781], [4.508, 1.939, 7.915], [8.569, 0.456, 6.392], [3.336, 7.644, 10.525], [1.663, 7.742, 10.528], [5.689, 4.797, 7.307], [3.34, 6.425, 12.825], [2.621, 10.382, 5.998], [6.006, 6.187, 8.079], [9.541, 4.578, 6.402], [8.461, 1.982, 6.907], [7.109, 6.648, 18.65], [5.973, 6.099, 9.675], [0.862, 7.82, 9.209], [9.264, 9.726, 7.182], [0.146, 3.925, 14.002], [4.113, 7.644, 11.943], [1.624, 3.633, 7.007], [0.969, 1.256, 11.53], [0.414, 10.218, 11.927], [5.227, 0.574, 5.746], [5.675, 7.162, 11.973], [0.638, 4.596, 6.143], [9.358, 3.98, 13.011], [5.017, 7.252, 7.359], [0.017, 10.193, 13.498], [4.269, 0.322, 11.91], [9.304, 4.631, 8.036], [4.519, 5.859, 5.209], [5.155, 7.275, 5.732], [0.322, 10.137, 7.226], [1.476, 9.037, 11.582], [3.212, 1.317, 12.714], [6.736, 7.377, 5.348], [1.127, 5.205, 13.76], [4.384, 8.617, 5.311], [4.37, 9.854, 7.857], [1.243, 6.295, 11.322], [9.635, 3.766, 10.446], [8.521, 3.984, 11.626], [8.979, 3.137, 5.885], [4.184, 9.254, 12.404], [10.008, 3.449, 8.921], [1.05, 2.576, 13.79], [7.453, 2.755, 11.544], [3.653, 2.925, 25.27], [1.899, 6.523, 22.62], [8.896, 1.514, 24.785], [3.655, 1.553, 26.745], [1.906, 4.043, 24.968], [3.681, 0.136, 22.827], [0.154, 2.929, 25.266], [5.414, 2.608, 21.147], [5.41, 1.266, 22.63], [7.159, 5.423, 22.903], [5.402, 1.515, 24.784], [3.651, 6.813, 26.716], [1.901, 10.348, 21.088], [1.92, 7.891, 21.152], [7.171, 0.125, 22.914], [1.908, 9.3, 24.956], [5.385, 6.528, 22.621], [7.143, 7.927, 23.124], [7.154, 4.374, 26.789], [8.155, 4.716, 16.951], [3.65, 4.371, 26.791], [0.157, 8.183, 25.237], [5.402, 5.521, 26.354], [8.902, 4.04, 24.974], [8.816, 10.376, 20.916], [3.66, 9.609, 26.775], [8.906, 0.259, 26.362], [0.167, 9.153, 21.378], [5.402, 4.041, 24.979], [0.156, 4.374, 26.783], [7.156, 8.18, 25.241], [3.63, 3.947, 21.465], [0.153, 6.813, 26.708], [5.399, 6.768, 24.762], [0.128, 2.665, 23.122], [8.912, 6.517, 22.624], [5.411, 9.298, 24.959], [1.906, 6.773, 24.758], [1.86, 5.09, 21.12], [7.154, 2.671, 23.1], [7.151, 1.555, 26.746], [0.158, 9.611, 26.775], [0.156, 1.554, 26.736], [8.891, 1.263, 22.592], [3.658, 8.181, 25.238], [7.151, 6.814, 26.717], [7.158, 3.965, 21.477], [3.664, 7.943, 23.067], [2.496, 1.597, 18.338], [4.949, 2.216, 17.299], [8.898, 6.77, 24.759], [7.16, 9.61, 26.78], [5.386, 5.095, 21.151], [3.632, 5.407, 22.905], [0.103, 0.139, 22.802], [1.905, 5.521, 26.347], [0.158, 7.928, 23.063], [7.151, 2.927, 25.272], [8.905, 2.632, 21.136], [7.148, 9.158, 21.517], [8.903, 5.521, 26.349], [0.148, 5.385, 22.942], [5.392, 5.042, 17.18], [5.409, 0.259, 26.363], [1.91, 1.517, 24.783], [0.148, 3.932, 21.515], [8.906, 9.298, 24.957], [1.909, 0.259, 26.361], [5.486, 10.398, 21.011], [1.898, 1.246, 22.608], [3.65, 9.185, 21.384], [5.432, 7.917, 21.146], [10.036, 6.67, 17.603], [8.93, 5.098, 21.11], [8.864, 7.911, 21.172], [0.234, 8.895, 19.146], [9.552, 6.675, 9.228], [6.206, 1.557, 19.261], [6.956, 3.868, 19.273], [2.111, 6.685, 18.487], [8.61, 9.945, 14.359], [0.823, 7.68, 17.994], [3.366, 6.005, 16.54], [4.586, 9.349, 17.608], [9.85, 2.968, 17.1], [9.051, 10.376, 18.44], [8.443, 2.077, 17.498], [5.666, 0.977, 12.493], [6.134, 10.003, 17.979], [7.002, 10.219, 14.901], [3.812, 10.305, 16.394], [10.082, 3.917, 15.52], [5.243, 1.153, 15.064], [2.663, 3.76, 16.595], [3.65, 9.275, 19.06], [9.423, 10.047, 15.872], [8.283, 0.849, 13.058], [1.305, 10.439, 15.393], [3.69, 3.892, 19.245], [6.882, 5.1, 18.032], [7.776, 5.431, 11.428], [0.429, 1.708, 16.766], [8.535, 8.358, 13.816], [4.74, 7.783, 16.972], [3.452, 2.893, 17.856], [1.863, 2.634, 21.181], [3.663, 2.664, 23.098], [1.372, 8.452, 16.56]]}, "structure_after_r2SCAN": {"cell_angstrom": [10.5, 10.5, 32.0], "elements": "Si O Si Si Si O O Si O O Si O O O O O Si O Si O O O O Si O Si Si O O O O Si O O O Si Si Si O O O Si Si Si Si O Si O O O O O O Si O O Si O O O O O O O O O Si O O Si O O Hf Hf O O O O Hf O Hf O O O O O O O Hf O O O O Hf Hf O O O Hf Hf O O Hf Hf O O O Hf O O O O O O O Hf Hf O Hf O O O O O O O O Hf O Hf O Hf Hf O O Hf O Hf O Hf O Hf Hf O O O O O Na Na O O Tc Tc Na Tc Tc Na O O O O O O Na O O O O Na O Tc O O O O Tc O O O", "tags": "000101000001100001110101011000110100001110110110101011000011010011101011212221211122111211212222122122212211221122212211112211121211211221221111111111111111111111111111111111111111", "positions_angstrom": [[4.517, 4.554, 6.2], [3.075, 4.313, 6.894], [4.161, 9.939, 6.218], [7.194, 1.171, 11.893], [8.043, 7.101, 6.283], [4.222, 0.559, 10.27], [4.951, 3.144, 5.544], [3.866, 0.668, 8.698], [1.1, 3.578, 8.56], [8.564, 9.489, 8.649], [5.426, 1.963, 6.561], [9.66, 9.855, 10.938], [7.241, 0.105, 10.653], [9.339, 2.092, 8.289], [1.422, 2.11, 6.453], [8.844, 5.83, 5.687], [1.598, 0.598, 7.034], [10.043, 3.655, 18.334], [1.909, 2.314, 12.24], [7.821, 7.916, 10.544], [9.036, 8.365, 6.345], [2.344, 3.851, 11.739], [6.899, 2.22, 7.126], [2.065, 5.458, 12.222], [2.257, 0.732, 8.512], [6.824, 6.671, 10.927], [8.308, 9.459, 10.219], [7.51, 6.721, 7.781], [4.508, 1.939, 7.915], [8.569, 0.456, 6.392], [3.421, 7.701, 10.401], [1.754, 7.798, 10.352], [5.689, 4.797, 7.307], [3.335, 6.439, 12.655], [2.621, 10.382, 5.998], [6.006, 6.187, 8.079], [9.541, 4.578, 6.402], [8.461, 1.982, 6.907], [6.892, 6.604, 17.833], [5.961, 6.096, 9.668], [0.954, 7.88, 9.028], [9.264, 9.726, 7.182], [0.162, 3.969, 13.874], [4.13, 7.675, 11.86], [1.624, 3.633, 7.007], [1.01, 1.287, 11.317], [0.483, 10.261, 11.765], [5.227, 0.574, 5.746], [5.697, 7.208, 11.936], [0.638, 4.596, 6.143], [9.281, 3.98, 13.004], [5.017, 7.252, 7.359], [0.11, 10.284, 13.335], [4.272, 0.339, 11.885], [9.304, 4.631, 8.036], [4.519, 5.859, 5.209], [5.155, 7.275, 5.732], [0.322, 10.137, 7.226], [1.538, 9.083, 11.405], [3.187, 1.343, 12.602], [6.736, 7.377, 5.348], [1.093, 5.249, 13.514], [4.384, 8.617, 5.311], [4.37, 9.854, 7.857], [1.296, 6.333, 11.094], [9.636, 3.775, 10.442], [8.493, 3.972, 11.605], [8.979, 3.137, 5.885], [4.178, 9.271, 12.35], [10.008, 3.449, 8.921], [1.009, 2.61, 13.564], [7.437, 2.74, 11.476], [3.187, 2.905, 24.515], [1.443, 6.496, 21.868], [8.43, 1.494, 24.03], [3.189, 1.533, 25.99], [1.44, 4.023, 24.213], [3.205, 0.12, 22.104], [-0.312, 2.909, 24.511], [4.979, 2.595, 20.393], [4.935, 1.254, 21.902], [6.697, 5.41, 22.189], [4.936, 1.495, 24.029], [3.185, 6.793, 25.961], [1.452, 10.333, 20.324], [1.468, 7.873, 20.395], [6.706, 0.106, 22.176], [1.442, 9.28, 24.201], [4.925, 6.519, 21.876], [6.682, 7.9, 22.36], [6.688, 4.354, 26.034], [8.142, 4.532, 16.396], [3.184, 4.351, 26.036], [-0.309, 8.163, 24.482], [4.936, 5.501, 25.599], [8.436, 4.02, 24.219], [8.295, 10.389, 20.125], [3.194, 9.589, 26.02], [8.441, 0.239, 25.607], [-0.274, 9.117, 20.634], [4.936, 4.021, 24.224], [-0.31, 4.354, 26.028], [6.69, 8.16, 24.486], [3.18, 3.931, 20.731], [-0.313, 6.793, 25.953], [4.933, 6.748, 24.007], [-0.339, 2.634, 22.331], [8.455, 6.51, 21.873], [4.945, 9.278, 24.204], [1.44, 6.753, 24.003], [1.427, 5.07, 20.357], [6.68, 2.647, 22.367], [6.685, 1.535, 25.991], [-0.308, 9.591, 26.02], [-0.31, 1.534, 25.981], [8.416, 1.246, 21.851], [3.192, 8.161, 24.483], [6.685, 6.794, 25.962], [6.689, 3.968, 20.795], [3.209, 7.915, 22.308], [2.55, 1.292, 17.726], [5.086, 2.069, 16.962], [8.432, 6.75, 24.004], [6.694, 9.59, 26.025], [4.932, 5.095, 20.397], [3.178, 5.379, 22.158], [-0.375, 0.11, 22.015], [1.439, 5.501, 25.592], [-0.298, 7.905, 22.298], [6.685, 2.907, 24.516], [8.373, 2.613, 20.383], [6.676, 9.146, 20.785], [8.437, 5.501, 25.594], [-0.309, 5.368, 22.16], [5.355, 4.914, 16.262], [4.943, 0.239, 25.608], [1.444, 1.497, 24.028], [-0.31, 3.921, 20.739], [8.44, 9.278, 24.202], [1.443, 0.239, 25.606], [5.01, 10.389, 20.295], [1.426, 1.232, 21.85], [3.194, 9.182, 20.677], [4.977, 7.898, 20.382], [9.548, 7.115, 16.26], [8.447, 5.097, 20.36], [8.412, 7.912, 20.413], [-0.209, 8.809, 18.366], [9.727, 6.607, 9.372], [6.289, 1.412, 18.863], [6.564, 3.905, 18.56], [1.265, 6.42, 17.722], [8.754, 9.8, 14.13], [0.375, 7.731, 17.104], [3.179, 5.687, 16.704], [4.443, 9.167, 17.012], [9.634, 2.956, 16.847], [8.418, 10.018, 17.832], [8.222, 2.001, 16.999], [5.673, 0.983, 12.464], [6.006, 9.701, 17.516], [7.089, 9.822, 14.544], [3.912, 10.223, 15.746], [10.296, 4.004, 15.434], [5.647, 1.087, 14.945], [2.834, 3.258, 15.783], [3.36, 9.174, 18.335], [9.463, 9.988, 15.669], [8.31, 0.864, 13.01], [1.48, 10.71, 15.227], [3.36, 3.878, 18.418], [6.726, 5.032, 17.273], [7.764, 5.421, 11.397], [0.278, 1.745, 16.574], [8.913, 8.256, 13.506], [4.516, 7.592, 16.392], [3.464, 2.615, 17.236], [1.429, 2.612, 20.407], [3.202, 2.643, 22.332], [1.433, 8.559, 16.013]]}, "run_times": ["melt and quench of 2 cells with the learned potential PET-MAD, 64 runs (180 atoms): 3,535 to 6,091 s each on 4 vCPUs (AMD EPYC).", "r²SCAN relaxation, 128 runs (180 atoms): 208 to 1,401 s each on 16 vCPUs (AMD EPYC, Intel Xeon).", "HSE06 single point (180 atoms): 2,008 s on 16 vCPUs (AMD EPYC)."]}